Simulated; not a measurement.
{"formula": "Ag3PdCl8", "space_group": "R-3m", "property": "electric field gradients and quadrupole couplings", "method": {"name": "r²SCAN+rVV10", "program": "dft", "known_error": "In our tests on 74 crystals, none a known magnet or with a U, 83 quadrupole couplings lay typically 10% from the measured ones, but small ones can be far off, and in four salts with nearly degenerate d orbitals Fe's Mössbauer splittings were mostly 1.6 to 3 times too large."}, "notes": ["The gradients are for atoms at rest. Vzz is the tensor's principal value of largest size. A coupling is the size of eQVzz/h, for the isotope's tabulated quadrupole moment Q (Stone, IAEA, INDC(NDS)-0833, 2021). A site's number counts its element's sites in the structure's order.", "The gradients are those of the magnetic state, whose order, uneven filling of the orbitals or slight distortion can give a site a gradient or an asymmetry that the structure's symmetry forbids. Where it makes a site's atoms differ, the largest is given. An NQR line leaves out the hyperfine field of that order, which would split it.", "The remaining notes are on the crystal's structure and ground state.", "Without a U, r²SCAN+rVV10 can turn an insulating oxide or halide with moments into a metal.", "r²SCAN+rVV10 can give a metal moments that are too large, or that the real one lacks, and can choose the wrong order."], "caution": "Some of these results are doubtful; see the notes after them.", "values": {"sites": {"Ag": {"Vzz_1e21_V_per_m2": 4.5, "asymmetry": 0.67}, "Pd": {"Vzz_1e21_V_per_m2": null}, "Cl1": {"Vzz_1e21_V_per_m2": -9.23, "asymmetry": 0.0, "Vzz_axis": "along c", "isotope": "35Cl", "quadrupole_coupling_size_MHz": 18.2, "highest_NQR_line_MHz": 9.12}, "Cl2": {"Vzz_1e21_V_per_m2": 25.3, "asymmetry": 0.13, "Vzz_axis": "towards a neighbouring Pd", "isotope": "35Cl", "quadrupole_coupling_size_MHz": 50.0, "highest_NQR_line_MHz": 25.1}}}, "structure": {"cell": {"a": 7.8, "c": 16.377}, "sites": [["Ag", "9d", 0.5, 0, 0.5], ["Pd", "3b", 0, 0, 0.5], ["Cl", "6c", 0, 0, 0.2334], ["Cl", "18h", 0.1403, 0.8597, 0.5832]], "relaxed_in": "r²SCAN+rVV10", "starting_structure": "a calculated one from the Alexandria database"}, "ground_state": {"method": "r²SCAN+rVV10", "program": "dft", "energy_above_hull_meV_per_atom": 42, "magnetic_order": "ferromagnetic", "kind_of_order_is_decided_in_this_method": false}, "notes_on_the_results": {"notes": ["In 10²¹ V/m², Vzz comes out as +0.23 (asymmetry 0.00) at Pd. That isn't given as a value, since it's what is left of large parts that cancel, on which our codes have disagreed.", "By Löwdin's projections, Cl1's p orbital along the axis of Vzz holds 1.92 electrons, and the two across it 1.78 each on average; Cl2's p orbital along the axis of Vzz holds 1.52 electrons, and the two across it 1.92 each on average. These counts move charge from anions to cations, so they compare only between sites with like neighbours, and to about 0.03 electron. In our tests such counts followed large changes of a gradient, but not always those of about 10%.", "At Ag, a coarser mesh of k-points may change the gradient by up to a quarter, or by 0.04 × 10²¹ V/m² where it is small.", "The remaining notes are on the crystal's structure and ground state.", "The crystal's relaxation began in space group C2/m with 12 atoms in the primitive cell, and ended within 0.03 Å of the higher symmetry of space group R-3m.", "The magnetic order is undecided, since a rougher run with opposed spins, which are slight within the atomic spheres, ended near or below parallel spins and wasn't followed up."]}, "run_times": {"this_property": ["r²SCAN+rVV10 single point with electric field gradients, 2 runs (12 atoms, spin-polarised): 44 s (7×7×7 k-mesh) and 1.7 min (648 k-points) on 16 vCPUs.", "r²SCAN+rVV10 single point (12 atoms, 7×7×7 k-mesh, spin-polarised): 97 s on 16 vCPUs (Intel Xeon).", "Together these used 65 vCPU-minutes."]}}